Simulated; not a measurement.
{"formula": "Na4B2O5", "space_group": "C2/c", "property": "spin–orbit splittings at the band edges", "method": {"name": "r²SCAN with spin–orbit coupling", "program": "dft", "known_error": "In our tests on 11 semiconductors with no atom heavier than tellurium, r²SCAN's split-off energies were typically 5% under the measured ones (in Carrier and Wei, arXiv:cond-mat/0403409), while its gaps are usually too narrow, and its spin splittings have had only one test against measurement (Sakano et al., arXiv:1205.3005)."}, "notes": ["The bands, and so the gap, were made self-consistent with spin–orbit coupling, with no atom moved.", "The crystal has an inversion, which with time reversal keeps every level twofold, so no band's spins are split.", "Coordinates of k are in the reciprocal axes of the conventional cell.", "The remaining notes are on the crystal's structure and ground state.", "The gap in r²SCAN is typically 20 to 30% too narrow, by our tests."], "values": {"r²SCAN_gap_without_the_coupling_eV": 4.55, "r²SCAN_gap_with_the_coupling_eV": 4.55, "valence_top_at": "near k = (0.25, 0, −0.5)", "conduction_bottom_at": "Γ", "valence_spin_splitting_meV": 0, "valence_spin_splitting_coefficient_α_eV_Å": 0, "conduction_spin_splitting_meV": 0, "conduction_spin_splitting_coefficient_α_eV_Å": 0}, "structure": {"cell": {"a": 10.605, "b": 7.965, "c": 6.213, "beta": 110.46}, "sites": [["Na", "8f", 0.133, 0.0368, 0.4226], ["Na", "8f", 0.1417, 0.3267, 0.7734], ["B", "8f", 0.0914, 0.3377, 0.1669], ["O", "4e", 0, 0.4279, 0.25], ["O", "8f", 0.0452, 0.197, 0.0397], ["O", "8f", 0.2167, 0.4021, 0.2152]], "relaxed_in": "r²SCAN", "starting_structure": "a measured one from the Crystallography Open Database"}, "ground_state": {"method": "r²SCAN", "program": "dft", "energy_above_hull_meV_per_atom": 0, "magnetic_order": "none"}, "notes_on_the_results": {"notes": ["Without the coupling, neither edge is a threefold level that lies clear of the other bands, so no split-off energy is given."]}, "run_times": {"this_property": ["r²SCAN+SOC single point with band energies (22 atoms, 36 k-points, with a search for the band edges over many further k-points): 14 s on 16 vCPUs (AMD EPYC)."]}}